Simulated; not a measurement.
{"material": "amorphous Si₆₅Al₃₀Ca₅ oxynitride with 52% N", "nominal_atomic_percent": {"Al": 12.35, "Ca": 2.06, "N": 30.59, "O": 28.24, "Si": 26.76}, "how_its_cells_were_made": "The learned potential PET-MAD-S 1.6 cooled 6 melts of about 99 atoms (starting temperature 3900 to 4400 K) at 86 to 97 K/ps, with its pressure corrected to DFT's, to 45% of their starting temperature, and then to 300 K in a few ps. VASP, in r²SCAN+rVV10 without spin, then relaxed each glass's atoms and volume at 0 K. Springs kept the hot anions from pairing. So fast a quench leaves more disorder than a real glass has, and the composition may really crystallise or unmix.", "cell": "Number 5 of 6. One cell's values scatter about the glass's.", "atoms_in_the_cell": {"Al": 12, "Ca": 2, "N": 30, "O": 27, "Si": 26}, "structure": {"method": "A learned potential's quench, last relaxed in r²SCAN+rVV10 by our DFT code.", "cubic_cell_side_angstrom": 10.376, "positions_angstrom": {"Al": [[8.03, 6.16, 8.29], [6.2, 2.07, 3.77], [3.67, 5.36, 8.38], [5.76, 3.77, 6.99], [8.89, 2.83, 0.48], [4.28, 0.25, 8.78], [1.58, 7.09, 2.69], [4.31, 9.38, 5.55], [9.35, 3.89, 3.07], [3.79, 3.4, 2.34], [6.67, 7.58, 3.75], [0.76, 1.38, 2.89]], "Ca": [[4.12, 5.82, 4.66], [0.74, 4.81, 0.26]], "N": [[5.89, 8.69, 4.93], [5.84, 0.41, 9.77], [8.64, 1.04, 9.01], [9.09, 4.82, 4.68], [2.63, 2.12, 6.51], [5.64, 8.26, 0.45], [3.2, 3.32, 4.12], [0.97, 8.06, 4.15], [7.6, 0.12, 6.32], [4.8, 10.35, 7.08], [7.14, 2.89, 10.32], [2.86, 7.67, 1.39], [1.16, 7.64, 9.59], [9.42, 9.13, 0.49], [9.62, 9.04, 8.09], [3.95, 6.94, 9.19], [3.19, 1.56, 9.54], [9.4, 6.58, 9.42], [5.46, 2.28, 5.58], [6.18, 5.66, 0.32], [2.28, 0.81, 1.84], [8.23, 8.5, 3.9], [1.15, 4.42, 5.82], [0.63, 3.24, 3.07], [10.37, 1.15, 7.13], [2.21, 4.18, 8.59], [3.74, 0.46, 4.42], [4.77, 3.91, 9.0], [4.73, 9.8, 2.02], [5.19, 7.04, 2.77]], "O": [[3.3, 7.86, 5.47], [0.17, 6.82, 1.64], [1.97, 9.79, 6.36], [0.79, 0.37, 9.85], [7.46, 3.31, 3.56], [1.0, 1.1, 4.59], [9.99, 10.1, 2.96], [6.33, 4.88, 5.59], [7.37, 10.33, 1.48], [7.08, 0.62, 3.85], [1.14, 7.36, 6.93], [6.5, 2.09, 7.81], [4.83, 1.93, 2.51], [9.28, 3.54, 7.17], [9.11, 4.27, 1.41], [10.11, 3.07, 9.56], [2.1, 5.55, 3.42], [3.13, 9.53, 9.82], [9.48, 1.46, 1.49], [6.64, 7.22, 8.44], [5.14, 4.45, 2.59], [9.31, 6.12, 6.99], [9.88, 9.49, 5.59], [2.99, 3.75, 0.8], [6.99, 4.67, 8.24], [3.84, 4.67, 6.68], [7.2, 5.83, 3.21]], "Si": [[0.06, 7.46, 8.18], [8.95, 10.27, 1.67], [9.85, 4.75, 6.18], [7.0, 1.52, 9.33], [3.78, 0.58, 2.74], [6.3, 4.23, 9.73], [10.11, 7.55, 0.27], [2.32, 3.77, 6.91], [9.73, 10.06, 9.44], [2.26, 0.54, 0.12], [9.86, 8.87, 4.11], [7.23, 9.69, 4.78], [9.68, 2.3, 8.18], [9.21, 10.2, 6.87], [3.29, 3.21, 9.63], [4.46, 8.15, 1.75], [6.09, 0.94, 6.66], [5.65, 7.08, 9.68], [1.73, 8.28, 5.7], [1.65, 4.08, 4.11], [3.72, 2.01, 5.16], [5.92, 5.7, 2.01], [7.44, 4.71, 4.44], [1.37, 0.94, 6.12], [2.75, 7.87, 10.05], [5.96, 9.89, 0.8]]}}, "density": {"method": "The volume that VASP's r²SCAN+rVV10 gave after the learned potential's quench.", "known_error": "It was 4% from the measured density (root mean square) in 45 oxide glasses and dense films.", "g_per_cm3": 2.95}, "thermal_conductivity": {"method": "Calculated by the harmonic theory of Allen and Feldman, in r²SCAN+rVV10 without spin, by our plane-wave PAW DFT code. That relaxed the cell's atoms again at its volume, to 0.003 eV/Å, and found its force constants by perturbation theory, at 500 eV and Γ. They were interpolated to 4×4×4 wavevectors, with the long-ranged forces of the Born charges. A mode's diffusivity sums its couplings to the others by the heat flux, and we gave that sum's delta function a Gaussian's standard deviation of 1.7 meV, which is four spacings of the lower half of the modes. The modes have Bose–Einstein statistics, and the structure is frozen at every temperature. Anharmonicity, the long free paths of sound waves, any electrons' heat and a film's interfaces are left out.", "known_error": "It usually reads low, and it failed its check on films. For about 55 bulk oxide glasses at room temperature, it gave a median 0.8 of the measured value, and 0.65 to 1.1 for eight in ten. About a quarter of those were measured as diffusivities, which we multiplied by our own heat capacities. For 19 oxide and nitride films the median was 0.8 too, but that range was 0.5 to 1.6, and it predicted the changes between one laboratory's films no better than assuming none. In–Zn and In–Ga–Zn oxides read 0.45 to 0.75, and no oxide of Hf or Zr could be checked. Other temperatures are nearly unchecked, and the cold values can be much lower still, as Si₃N₄'s was at 100 K.", "cautions": ["Some of these results are doubtful; see the notes after them."], "at_300_k_w_per_m_k": 1.24, "along_x_y_and_z_at_300_k_w_per_m_k": [1.3, 1.1, 1.33], "by_temperature_w_per_m_k": {"100 K": 0.481, "150 K": 0.759, "200 K": 0.97, "250 K": 1.13, "300 K": 1.24, "400 K": 1.4, "500 K": 1.5, "600 K": 1.56}, "notes_on_the_results": {"cautions": ["In this cell, halving or doubling the Gaussian changes the value at 100 K by 11%."]}}, "dielectric_response": {"method": "Perturbation theory in r²SCAN+rVV10 by our DFT code, on a shifted 2×2×2 mesh, with the ions' part from the harmonic modes at Γ. One soft mode can dominate that part in a cell.", "known_error": "These weren't themselves checked against measurements. In 356 oxide cells both constants were a median 2% above those of a method in VASP, whose static constant erred by about 25% against measured oxides. That one was 1.6 to 1.8 times too high for five of nine films with much La or Zr, and only 0.4 to 0.6 of the four highest measured constants, those of Nb₂O₅, SrTa₂O₆, LaLuO₃ and a bismuth borate.", "electronic_dielectric_constant": 3.36, "static_dielectric_constant": 8.36, "mean_born_charges_e": {"Al": 2.79, "Ca": 2.5, "N": -2.27, "O": -1.97, "Si": 3.19}}, "run_times": ["r²SCAN+rVV10 relaxation, perturbation theory with a field and Allen–Feldman sums in our DFT code (97 atoms): 318 s on 16 vCPUs (AMD EPYC)."]}